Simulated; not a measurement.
{"formula": "C15H10Br4N2", "space_group": "P-1", "property": "relaxed structure and formation energy", "method": {"name": "r²SCAN+rVV10", "program": "dft", "known_error": "On molecular and organic crystals with hydrogen in our tests, none with a Hubbard U, it put 14 formation energies 0.1 eV per atom below their measured enthalpies, and made volumes 5% too small, on average. Its competing phases and elements may have used any of our builds. Put on one zero, their energies agreed within 0.13 meV per atom in nine of ten, but about one magnetic run in fifty ended in another state."}, "notes": ["The hull is built from a list of measured and predicted phases of these elements, in the same method. Most of those were relaxed by a learned potential and then loosely by DFT, which in a few left the potential's cell as it was.", "The formation energy leaves out zero-point energy, which matters with so much hydrogen.", "The cohesive energy is relative to free atoms, and not to free molecules.", "An organic compound can lie far above the hull and still keep, since its bonds change only over high barriers.", "The groups are judged by their atoms' distances, and leave out bonds to metals.", "A label such as C1 counts that element's sites, in the structure's order.", "The formation energy is relative to graphite, H₂ molecules, N₂ molecules and solid Br₂.", "Our list of phases has no other structure of this formula, so none was compared.", "In a crystal of molecules, the gap in r²SCAN+rVV10 was typically 35 to 45% narrower than by G₀W₀ in our tests."], "values": {"formation_energy_eV_per_atom": 0.09, "energy_above_hull_meV_per_atom": 356, "cohesive_energy_eV_per_atom": 4.89, "band_gap_eV": 2.42, "gap_is_direct": false, "least_direct_gap_eV": 2.49, "density_g_per_cm3": 2.27, "volume_Å3_per_atom": 12.71, "magnetic_order": "none", "covalent_groups_of_non_metals_per_formula_unit": {"C15H10Br4N2": 1}, "dimensions_of_bonding": 0, "is_polar": false, "nearest_neighbours_Å": {"C–H": 1.08, "N–N": 1.13, "C–N": 1.31, "C–C": 1.38, "C–Br": 1.9}, "neighbours": {"C1, C6, C9 and C13": "3 C at 1.39 to 1.50 Å", "C2, C10, C12 and C14": "2 C at 1.38 to 1.41 Å (123° apart) and 1 Br at 1.90 Å", "C3, C5, C8 and C11": "1 H at 1.08 Å and 2 C at 1.38 to 1.40 Å (C–C–C 120°)", "C4 and C7": "3 H at 1.09 to 1.10 Å and 1 C at 1.50 Å", "C15": "1 N at 1.31 Å and 2 C at 1.47 Å", "H1, H2, H3, H4, H5, H6, H7, H8, H9 and H10": "1 C at 1.08 to 1.10 Å", "N1": "1 N at 1.13 Å and 1 C at 1.31 Å (N–N–C 179°)", "N2": "1 N at 1.13 Å", "Br1, Br2, Br3 and Br4": "1 C at 1.90 Å"}, "lowest_mixture_of_other_formulas": [{"formula": "C", "share_of_atoms": 0.484}, {"formula": "NH4Br", "space_group": "P-43m", "share_of_atoms": 0.387, "formation_energy_eV_per_atom": -0.6, "structure_is_from": "the Materials Project"}, {"formula": "HBr", "space_group": "Cmc2_1", "share_of_atoms": 0.129, "formation_energy_eV_per_atom": -0.264, "structure_is_from": "the Materials Project"}], "energy_above_that_mixture_meV_per_atom": 356}, "structure": {"cell": {"a": 8.195, "b": 8.548, "c": 12.178, "alpha": 78.08, "beta": 82.19, "gamma": 71.23}, "sites": [["C", "2i", 0.0328, 0.2694, 0.4756], ["C", "2i", 0.04, 0.326, 0.6605], ["C", "2i", 0.0518, 0.6889, 0.4223], ["C", "2i", 0.0637, 0.7512, 0.6138], ["C", "2i", 0.2103, 0.2444, 0.4591], ["C", "2i", 0.2201, 0.2951, 0.6488], ["C", "2i", 0.2277, 0.9694, 0.2025], ["C", "2i", 0.2541, 0.22, 0.0605], ["C", "2i", 0.2568, 0.0527, 0.084], ["C", "2i", 0.273, 0.2989, 0.9505], ["C", "2i", 0.2841, 0.9665, 0.9945], ["C", "2i", 0.3001, 0.2545, 0.5445], ["C", "2i", 0.3009, 0.2165, 0.8577], ["C", "2i", 0.3077, 0.0465, 0.8851], ["C", "2i", 0.316, 0.3013, 0.7406], ["H", "2i", -0.0043, 0.2798, 0.3022], ["H", "2i", 0.0893, -0.0076, 0.226], ["H", "2i", 0.0656, 0.8812, 0.603], ["H", "2i", 0.1976, 0.6718, 0.6102], ["H", "2i", 0.1908, 0.663, 0.4081], ["H", "2i", 0.234, 0.2898, 0.1285], ["H", "2i", 0.2861, 0.834, 0.2126], ["H", "2i", 0.28, 0.214, 0.3802], ["H", "2i", 0.2904, 0.8353, 0.0105], ["H", "2i", 0.2808, 1.017, 0.2615], ["N", "2i", 0.4212, 0.3923, 0.7154], ["N", "2i", 0.4877, 0.5282, 0.3076], ["Br", "2i", 0.0871, 0.6041, 0.2063], ["Br", "2i", 0.2499, 0.5317, 0.9272], ["Br", "2i", 0.3564, 0.9129, 0.7706], ["Br", "2i", 0.4561, 0.8017, 0.4819]], "relaxed_in": "r²SCAN+rVV10", "before_relaxation": {"source": "a measured one from the Crystallography Open Database", "space_group": "P-1", "cell": {"a": 8.325, "b": 8.59, "c": 12.349, "alpha": 78.63, "beta": 82.93, "gamma": 71.11}, "sites": [["C", "2i", 0.0278, 0.2674, 0.4789], ["C", "2i", 0.0378, 0.3274, 0.6614], ["C", "2i", 0.0543, 0.6874, 0.4205], ["C", "2i", 0.0696, 0.7536, 0.6095], ["C", "2i", 0.2033, 0.2413, 0.4632], ["C", "2i", 0.2157, 0.2953, 0.6498], ["C", "2i", 0.2325, 0.9699, 0.1967], ["C", "2i", 0.2533, 0.2206, 0.0569], ["C", "2i", 0.259, 0.0532, 0.0796], ["C", "2i", 0.2704, 0.2998, 0.9483], ["C", "2i", 0.2871, 0.9667, 0.9908], ["C", "2i", 0.2931, 0.253, 0.5476], ["C", "2i", 0.2986, 0.2164, 0.8569], ["C", "2i", 0.3084, 0.0468, 0.883], ["C", "2i", 0.3116, 0.3016, 0.7411], ["H", "2i", 0.0081, 0.2169, 0.3262], ["H", "2i", 0.1192, 0.0275, 0.2273], ["H", "2i", 0.121, 0.8425, 0.5805], ["H", "2i", 0.1593, 0.6488, 0.6316], ["H", "2i", 0.1738, 0.6668, 0.4082], ["H", "2i", 0.2376, 0.2809, 0.1161], ["H", "2i", 0.2419, 0.853, 0.1974], ["H", "2i", 0.2614, 0.2154, 0.3947], ["H", "2i", 0.2918, 0.8526, 0.0041], ["H", "2i", 0.3191, 0.9749, 0.2418], ["N", "2i", 0.4162, 0.3923, 0.7168], ["N", "2i", 0.494, 0.529, 0.3046], ["Br", "2i", 0.0858, 0.5996, 0.2085], ["Br", "2i", 0.245, 0.5312, 0.9265], ["Br", "2i", 0.3574, 0.9134, 0.7697], ["Br", "2i", 0.4673, 0.8008, 0.4789]]}}, "measured": ["Measured at 80 K: a = 8.325 Å, b = 8.590 Å, c = 12.349 Å, α = 78.63°, β = 82.93° and γ = 71.11° (Journal of the American Chemical Society, 2007; COD 4109120). The relaxed volume is 3.6% smaller. In the measured cell, the relaxed fractional coordinates put every atom but H within 0.10 Å of its measured place, and every H within 0.56 Å. A measured place of H is often rough, above all where it was found with X-rays, which hardly see H and put it too near the atom that it is bonded to."], "notes_on_the_results": {"notes": ["DFT reaches this structure both by itself and after a learned potential has taken the relaxation's first steps. No distortion of lower symmetry was looked for, except any that an order of spins or orbitals brings, so the crystal may be unstable against one.", "The strongest bonds, judged by their lengths, form separate C₁₅H₁₀N₂Br₄ groups, and the shortest contact between those is H–H at 2.43 Å. Between atoms other than H it is N–Br at 3.35 Å.", "No moments survive from a start with parallel spins.", "The band gap is indirect, from Γ to the zone-boundary point k = (0.5, 0.5, 0). The least direct gap lies at Γ. Here k is in the reciprocal axes of the conventional cell."]}, "run_times": {"relaxation_and_ground_state": ["The learned potential PET-MAD, first guess at the structure, which DFT may not use (62 atoms): 48 s on 4 vCPUs (AMD EPYC).", "r²SCAN+rVV10 single point, 2 runs (62 atoms, 12 k-points, spin-polarised): 21 to 30 s each on 16 vCPUs (Intel Xeon).", "r²SCAN+rVV10 relaxation, 4 runs (62 atoms): from 8 s (12 k-points, 2 steps) to 50 s (60 k-points, 2 steps) on 16 vCPUs, summing to 1.8 min.", "r²SCAN+rVV10 single point with band energies, 2 runs (62 atoms, 12 k-points): 15 s (bands at 30 k-points) and 56 s (bands at 95 k-points) on 16 vCPUs.", "Together these used 64 vCPU-minutes."]}}